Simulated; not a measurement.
{"formula": "RuTe2", "space_group": "Pa-3", "property": "lattice thermal conductivity", "of": {"temperature_K": 600}, "method": {"name": "the phonons' Boltzmann equation with three-phonon, four-phonon and isotope scattering, and wave-like tunnelling between branches, on forces from r²SCAN", "program": "The DFT code, phono3py 4.13 and FourPhonon 1.3, with our own scripts for the force constants", "known_error": "In our test of r²SCAN near 300 K on 44 crystals that are bonded in three dimensions, it lay typically 13% above single crystals' measured values and 50% above polycrystals', and one in ten was off by a factor of 2."}, "notes": ["The conductivity is a mean over directions, for the perfect lattice as it is at 0 K, whether or not that survives to this temperature.", "The force constants were fitted to the forces in 62 randomly displaced supercells, with Born charges found by perturbation theory with r²SCAN.", "The strongest bonds set the cubic forces' share, which says little of a loosely held atom.", "The carriers' medians are weighted by the heat that each mode carries, and that of the free path needn't be the product of the other two. These medians follow whichever modes still carry the heat, so more scattering can raise them.", "Branches are counted from the lowest at each wavevector.", "The phonons' mesh has 729 wavevectors, and a listed mode's share of the heat is that of all its equivalent wavevectors together. The modes nearest Γ also stand for the longer waves that the mesh misses, so their shares, and those of the lowest frequencies, depend on the mesh.", "Tunnelling between branches is in the conductivity, and is left out of the shares of the heat and of the medians.", "The grains' walls are taken to scatter every phonon.", "Wavevectors q are in the reciprocal axes of the conventional cell.", "The values leave out spin–orbit coupling.", "The remaining notes are on the crystal's structure and ground state.", "A real form can lie above another if it is made at high pressure or temperature. DFT can also misrank two forms, as r²SCAN puts rutile above anatase, and hcp Co above bcc."], "caution": "The crystal's structure or ground state is in some doubt; see the notes after the results.", "values": {"conductivity_W_per_m_K": 8.4, "isotopically_pure_conductivity_W_per_m_K": 8.9, "conductivity_in_100_nm_grains_W_per_m_K": 6.0, "frequency_below_which_heat_is_carried_in_100_nm_grains_cm-1": {"50%": 91, "90%": 167}, "percent_of_heat_by_the_lowest_three_branches_in_100_nm_grains": 50, "lattice_thermal_diffusivity_mm2_per_s": 4.6, "isochoric_heat_capacity_MJ_per_m3_K": 1.83, "heat_carriers": {"median_free_path_nm": 28, "median_speed_km_per_s": 2.5, "median_lifetime_ps": 11, "percent_of_heat_capacity_that_carries_half_the_heat": 3.5}, "frequency_below_which_heat_is_carried_cm-1": {"50%": 78, "90%": 157}, "percent_of_heat_by_frequency_cm-1": {"0 to 20": 4, "20 to 40": 11, "40 to 60": 18, "60 to 80": 19, "80 to 100": 13, "100 to 120": 7, "120 to 140": 10, "140 to 160": 9, "160 to 180": 6, "over 180": 4}, "percent_of_heat_by_branch": {"1": 22, "2": 20, "3": 18, "4": 4, "5": 4, "6": 2, "7 to 36": 30}, "modes_that_carry_the_most_heat": [{"branch": 3, "at": "q = (1/9, 1/9, 0)", "equivalent_wavevectors": 12, "frequency_cm-1": 41, "speed_km_per_s": 4.9, "lifetime_ps": 33, "percent_of_heat": 3.9}, {"branch": 3, "at": "q = (1/9, 0, 0)", "equivalent_wavevectors": 6, "frequency_cm-1": 31, "speed_km_per_s": 5.3, "lifetime_ps": 38, "percent_of_heat": 3.1}, {"branch": 1, "at": "q = (1/9, 1/9, 0)", "equivalent_wavevectors": 12, "frequency_cm-1": 23, "speed_km_per_s": 2.9, "lifetime_ps": 52, "percent_of_heat": 2.1}, {"branch": 1, "at": "q = (1/9, 0, 0)", "equivalent_wavevectors": 6, "frequency_cm-1": 16, "speed_km_per_s": 2.8, "lifetime_ps": 92, "percent_of_heat": 2.1}, {"branch": 2, "at": "q = (1/9, 0, 0)", "equivalent_wavevectors": 6, "frequency_cm-1": 16, "speed_km_per_s": 2.9, "lifetime_ps": 86, "percent_of_heat": 2.0}, {"branch": 3, "at": "q = (2/9, 1/9, 1/9)", "equivalent_wavevectors": 24, "frequency_cm-1": 69, "speed_km_per_s": 4.5, "lifetime_ps": 11, "percent_of_heat": 1.7}, {"branch": 3, "at": "q = (1/9, 1/9, 1/9)", "equivalent_wavevectors": 8, "frequency_cm-1": 48, "speed_km_per_s": 4.7, "lifetime_ps": 24, "percent_of_heat": 1.6}, {"branch": 2, "at": "q = (1/9, 1/9, 0)", "equivalent_wavevectors": 12, "frequency_cm-1": 28, "speed_km_per_s": 3.4, "lifetime_ps": 28, "percent_of_heat": 1.6}], "heat_capacity_weighted_anharmonic_linewidth_percent_of_frequency": 0.53, "cubic_forces_at_classical_thermal_displacements_percent_of_harmonic": 17, "four_phonon_percent_of_heat_carrying_phonons_scattering": 11, "tunnelling_percent_of_conductivity": 4}, "structure": {"cell": {"a": 6.442}, "sites": [["Ru", "4a", 0, 0, 0], ["Te", "8c", 0.3734, 0.3734, 0.3734]], "relaxed_in": "r²SCAN", "starting_structure": "a measured one from the Crystallography Open Database"}, "ground_state": {"method": "r²SCAN", "program": "dft", "energy_above_hull_meV_per_atom": 11, "magnetic_order": "none"}, "notes_on_the_results": {"notes": ["The conductivity would be 16% higher without four-phonon scattering, and 3% lower in the relaxation-time approximation.", "Our own correction for the longest sound waves, which phono3py's mesh samples poorly, gives 7% of the conductivity.", "Tunnelling isn't calculated again for the mean values without four-phonon scattering, with one isotope of each element and in grains, but is held at 0.31 W/(m K).", "By the fitted force constants, the lowest optical mode at Γ is 104 cm⁻¹, with 81% of its kinetic energy on Te and 19% on Ru; and the lowest mode of the waves that double the cell, at X, is 68 cm⁻¹, moving the atoms mostly across the wavevector, with 76% of its kinetic energy on Te and 24% on Ru.", "A separate calculation of its harmonic spectrum, by frozen waves, found no imaginary mode at its own wavevectors.", "The remaining notes are on the crystal's structure and ground state.", "The crystal lies 11 meV per atom above another structure of this formula, a measured one (COD 1528256) in space group Pnnm.", "In r²SCAN, a gap as narrow as this crystal's is often half the real one, or less."]}, "run_times": {"this_property": ["Drawing of randomly displaced supercells: 1 s on 4 vCPUs (AMD EPYC).", "r²SCAN single point, 11 runs: from 4 s (60 atoms, 16 k-points) to 5 s (60 atoms, 18 k-points) on one H100 GPU, summing to 44 s.", "r²SCAN single point, 16 runs: from 16 s (36 atoms, 24 k-points) to 95 s (60 atoms, 36 k-points) on 16 vCPUs, summing to 13 min.", "r²SCAN single point, 39 runs: from 47 s (36 atoms, 24 k-points) to 4.8 min (60 atoms, 18 k-points) on 4 vCPUs, summing to 92 min.", "r²SCAN DFPT permittivity and Born charges with their ground state (12 atoms, 128 k-points, further k-points of its own for the field's response): 1.9 min on 4 vCPUs (Intel Xeon 6975P-C).", "phono3py and FourPhonon, phonon Boltzmann transport with three-phonon scattering and randomly sampled four-phonon processes, after a fit of force constants to given forces (12 atoms, 729 three-phonon q-points): 1.7 min on 16 vCPUs (AMD EPYC).", "Together these used 10 vCPU-hours and 44 s of an H100."]}}